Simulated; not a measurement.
{"formula": "Zn3Cr3O8", "space_group": "R-3m", "property": "magnetic ground state among collinear orders", "method": {"name": "r²SCAN+U (U = 1 eV on Cr)", "program": "dft", "known_error": "On oxides and halides with a U in our tests, it told rightly whether a magnet has a net moment or is an antiferromagnet in 158 of 184, missed measured ordered moments by 0.3 μB on average, and gave an order to 10 of 11 that really have none. Its competing phases and elements may have used any of our builds. Put on one zero, their energies agreed within 0.13 meV per atom in nine of ten, but about one magnetic run in fifty ended in another state."}, "notes": ["The moments are spins alone, and a site's is that within a sphere whose radius is about 0.4 of its atom's shortest bond.", "A label such as O2 counts that element's sites, in the structure's order.", "The polarisation is averaged over about 0.1 eV."], "caution": "Some of these results are doubtful; see the notes after them.", "structure": {"cell": {"a": 5.9, "c": 14.433}, "sites": [["Zn", "3a", 0, 0, 0], ["Zn", "6c", 0, 0, 0.3778], ["Cr", "9d", 0.5, 0, 0.5], ["O", "6c", 0, 0, 0.2399], ["O", "18h", 0.1543, 0.8457, 0.093]], "relaxed_in": "r²SCAN+U (U = 1 eV on Cr)", "starting_structure": "a calculated one from the Alexandria database"}, "values": {"magnetic_order": "ferromagnetic", "kind_of_order_is_decided_in_this_method": true, "net_moment_μB_per_formula_unit": 8.0, "magnetisation_T": 0.64, "site_moments_μB": {"Cr": 2.28, "O2": -0.05}, "spin_polarisation_at_fermi_level_percent": 100, "whole_band_gap_of_the_insulating_spin_eV": 3.53, "list_of_orders": [{"order": "parallel spins", "energy_meV_per_magnetic_atom": 0}, {"order": "spins opposed in none of the Cr–Cr pairs at 2.95 Å and 1/4 at 5.11 Å", "energy_meV_per_magnetic_atom": 13.4}, {"order": "spins opposed in 1/3 of the Cr–Cr pairs at 2.95 Å and half at 5.11 Å", "energy_meV_per_magnetic_atom": 21}, {"order": "spins opposed in 2/3 of the Cr–Cr pairs at 2.95 Å and half at 5.11 Å", "energy_meV_per_magnetic_atom": 24}]}, "ground_state": {"method": "r²SCAN+U", "program": "dft", "energy_above_hull_meV_per_atom": 28}, "notes_on_the_results": {"notes": ["By their coarse meshes of k-points, the list's energies can be several meV off.", "This is the lowest state found from nine collinear starts. The list's distances and energies, per Cr, are from rougher runs with fewer k-points, on the structure relaxed from parallel spins. With the two compared states relaxed and with the full k-points, the best other state of short period (spins opposed in 1/3 of the pairs at 2.95 Å and half at 5.11 Å) lies 17.2 meV per Cr higher. An order that turns over less often, as with two layers up and two down, or unevenly, as with one spin in four, lies closer to parallel spins, at +13.5 meV per Cr with the full k-points, but isn't counted as the best other state. The list leaves out further states, from +27 up.", "The electrons with a U may settle in several states, and this is the lowest that a search found in this cell.", "It is a half-metal, with its gap in the minority spin.", "The crystal comes out as a metal with its U, which suits insulators: a U favours moments, and an order of charges or orbitals that would open a gap can be missed."]}}